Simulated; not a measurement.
{"case": "F as an interstitial at the interface of NiSi₂(001) on Si(001)", "method": "The results below are calculated by density functional theory, and not measured. Each follows the name of its functional. The learned potential PET-MAD relaxed 207 starting structures. From its lowest, the roomiest holes and displacements of the best, r²SCAN in our DFT code (PAW, 500 eV, Gaussian smearing of 0.1 eV) relaxed 34 to 0.02 eV/Å on a shifted 3×3 k-mesh, and gave the listed sites' values on 6×6. The slab has a dipole correction. Its two ends are held, at the distance that PET-MAD's relaxation or else the clean cell gave, unless r²SCAN's stress across it was over 0.3 GPa and so reset that. HSE06, also in our DFT code, ran on the whole cell at r²SCAN's structures. Its value is its difference from r²SCAN on 4×4, added to r²SCAN's. Taking that on 3×3 instead moves the energies and shifts that are given by up to 0.04 eV. For 3 of HSE06's sites our DFT code warned that a state with a gap or unpaired electrons might lie lower, which wasn't pursued. Band edges are the bulk crystal's in the same functional, placed in the cell by the potential at its atoms. For the lower density, only each region's lowest site, and any undistorted rival of a distorted one, were relaxed again by r²SCAN in a wider cell, with spin where they had it and values on 3×3. The meshes leave a change of under about 0.03 eV between the densities unresolved. A site has spin only where a moment is given. Nothing has spin–orbit coupling.", "check_against_measurements": "This method failed its check against measurements: r²SCAN missed 14 segregation and partition energies at silicides and germanides by 0.46 eV (root mean square), against 0.28 eV for guessing zero, though nearly all of those rest on one study each and about half weren't at equilibrium. Its shifts at the lowest site missed 22 measured changes in the effective barrier, mostly at unknown densities of dopant, by 0.26 eV, against 0.29 eV for guessing no change, and had the right sign for only 11 of the 15 that were 0.1 eV or more. No measurement tested the segregation energy from the semiconductor's interior, which site is lowest, the barriers themselves, or any value in HSE06 or at the lower density.", "numerical_checks": "In 24 cases at contacts, r²SCAN single points in VASP came within 0.08 eV of our DFT code's for one segregation energy each and any shift, and a finer k-mesh moved those by up to 0.04 eV. A longer search found no lower site for that energy but for a form of Se in Si that only a dense sheet can take. A slab thinner by a fifth moved four dopants' energies at one contact by up to 0.07 eV from the semiconductor's interior and 0.13 eV from the metal's.", "limits": "This is one ordered interface at 0 K, with one dopant atom in each cell. It has no steps, dislocations, vacancies, clusters or second phases, which can dominate a real sample, and nothing tests whether so much of the dopant would dissolve.", "interface": "Calculated figures here are r²SCAN's, unless another method is named. NiSi₂ (fluorite type, space group Fm-3m, with a = 5.39 Å before straining) is laid with its (001) face on Si(001), and its [1 0 0] direction along the semiconductor's [1 0 0]. The semiconductor has r²SCAN's own lattice, and the contact is strained to fit it, by +1.1% both along that direction and across it. The Si ends in a plane of 4 Si, with 2 bonds between those atoms. The next plane has 4 Ni, and the one over it 8 Si. The bonds from the semiconductor to the contact, up to 1.2 times the sum of the covalent radii, are 12 Si–Ni of 2.35 to 2.36 Å and 4 Si–Si of 2.52 Å. Each Ni atom at the interface has seven Si neighbours. The slab has 30 Å of the semiconductor under 16 Å of the contact. The contact's far face is held on the strained crystal's sites, and is bare. Hydrogen closes every bond of the semiconductor's far face. The learned potential PET-MAD searched over where each crystal ends and how the two lie, with single atoms of Ni and Si added or removed, and r²SCAN relaxed 7 of its lowest structures. The lowest of those was taken. Short anneals with that potential then found no lower arrangement of the same atoms. The search may have missed a lower structure, and kept only abrupt ones, so any mixing or further reaction of the two crystals is left out. The structure wasn't compared with a measured one.", "definitions": "The segregation energy is that of the cell with F on the lowest site found at the interface, less that with it on the lowest found in one side's interior, both as an interstitial. It is negative where the dopant prefers the interface, which reaches from about 3.8 Å under the boundary to 3.8 Å over it. The boundary is the height at which Si, below, meets NiSi₂. The energies in sites count from that lowest site at the interface. Every cell is neutral and has one dopant, so in an interior too the dopants form a sheet. Its carriers can pass to the other side, 1 to 2 nm away, so that reference isn't a bulk crystal's at a set Fermi level. The shift is the doped cell's barrier for electrons less the clean cell's, from the electrostatic potential at the deep atoms of each side, so that it includes any band bending in the first 1 to 2 nm. The barrier for holes changes by as much the other way. A barrier lies between the Fermi level and a band edge of bulk Si, and is negative where the Fermi level is in that band. F was also tried in place of Ni or Si, with DFT only where the potential put that near the lowest. Sites that replace different atoms are compared at the chemical potentials that the crystals Si and NiSi₂ set.", "warnings": ["Some of these results are doubtful; see the notes after them."], "dopant_density_in_1e14_per_cm2": 1.69, "segregation_energy_eV": {"from the interior of Si": {"r2SCAN": -1.08, "HSE06": -1.12}, "from the interior of NiSi₂": {"r2SCAN": -2.34, "HSE06": -2.26}}, "electron_barrier_shift_eV": {"r2SCAN": 0.18, "HSE06": 0.22}, "lowest_site_at_the_interface": {"relaxed_in": "r2SCAN", "place": "the interface", "sort": "as an interstitial", "height_over_the_boundary_A": -0.8, "neighbours": "1 Si at 1.70 Å", "largest_move_of_another_atom_A": 0.7}, "partition_energy_eV": {"inside NiSi₂ less inside Si": {"r2SCAN": 1.26, "HSE06": 1.14}}, "barriers_eV": {"r2SCAN": {"clean": {"for electrons": 0.22, "for holes": 0.56}, "doped": {"for electrons": 0.4, "for holes": 0.38}}, "HSE06": {"clean": {"for electrons": 0.33, "for holes": 0.82}, "doped": {"for electrons": 0.55, "for holes": 0.6}}}, "at_a_lower_density_in_r2SCAN": {"dopant_density_in_1e14_per_cm2": 0.84, "segregation_energy_eV": {"from the interior of Si": -1.15, "from the interior of NiSi₂": -2.4}, "electron_barrier_shift_eV": 0.09, "neighbours_at_the_interface": "1 Si at 1.70 Å"}, "over_all_sorts_of_site_in_r2SCAN": {"lowest_sort": {"at the interface": "as an interstitial", "inside Si": "as an interstitial", "inside NiSi₂": "in place of Si"}, "segregation_energy_eV": {"from the interior of Si": -1.08, "from the interior of NiSi₂": -1.35}, "electron_barrier_shift_eV": 0.18}, "sites": [{"relaxed_in": "r2SCAN", "place": "the interior of Si", "sort": "as an interstitial", "height_over_the_boundary_A": -16.4, "neighbours": "2 Si at 1.75 to 1.78 Å", "counts_as_the_interface": false, "energy_eV": {"r2SCAN": 1.09}, "raises_the_upper_ends_levels_against_the_lowers_by_eV": {"r2SCAN": 0.31}}, {"relaxed_in": "r2SCAN", "place": "the interior of Si", "sort": "as an interstitial", "height_over_the_boundary_A": -15.8, "neighbours": "2 Si at 1.75 to 1.78 Å", "counts_as_the_interface": false, "energy_eV": {"r2SCAN": 1.08, "HSE06": 1.12}, "raises_the_upper_ends_levels_against_the_lowers_by_eV": {"r2SCAN": 0.29}}, {"relaxed_in": "r2SCAN", "place": "the interface", "sort": "as an interstitial", "height_over_the_boundary_A": -1.2, "neighbours": "1 Si at 1.77 Å", "counts_as_the_interface": true, "energy_eV": {"r2SCAN": 0.24}, "electron_barrier_shift_eV": {"r2SCAN": 0.29}}, {"relaxed_in": "r2SCAN", "place": "the interface", "sort": "as an interstitial", "height_over_the_boundary_A": -0.8, "neighbours": "2 Si at 1.78 to 1.79 Å", "counts_as_the_interface": true, "energy_eV": {"r2SCAN": 0.15}, "electron_barrier_shift_eV": {"r2SCAN": -0.17}}, {"relaxed_in": "r2SCAN", "place": "the interface", "sort": "as an interstitial", "height_over_the_boundary_A": -0.8, "neighbours": "1 Si at 1.70 Å", "largest_move_of_another_atom_A": 0.7, "counts_as_the_interface": true, "energy_eV": {"r2SCAN": 0.0, "HSE06": 0.0}, "electron_barrier_shift_eV": {"r2SCAN": 0.18, "HSE06": 0.22}}, {"relaxed_in": "r2SCAN", "place": "the interface", "sort": "as an interstitial", "height_over_the_boundary_A": -0.7, "neighbours": "1 Si at 1.72 Å", "largest_move_of_another_atom_A": 1.7, "counts_as_the_interface": true, "energy_eV": {"r2SCAN": 0.19}, "electron_barrier_shift_eV": {"r2SCAN": 0.29}}, {"relaxed_in": "r2SCAN", "place": "the interface", "sort": "in place of Ni", "height_over_the_boundary_A": 0.3, "neighbours": "1 Si at 1.64 Å", "replaces_atom": 101, "moved_off_that_site_A": 1.5, "counts_as_the_interface": true, "energy_eV": {"r2SCAN": 0.01}, "electron_barrier_shift_eV": {"r2SCAN": 0.08}}, {"relaxed_in": "r2SCAN", "place": "the interior of NiSi₂", "sort": "as an interstitial", "height_over_the_boundary_A": 8.5, "neighbours": "8 Si at 2.33 to 2.37 Å and 6 Ni at 2.67 to 2.77 Å", "counts_as_the_interface": false, "energy_eV": {"r2SCAN": 2.34, "HSE06": 2.26}}, {"relaxed_in": "r2SCAN", "place": "the interior of NiSi₂", "sort": "in place of Si", "height_over_the_boundary_A": 10.9, "neighbours": "1 Si at 1.69 Å and 1 Ni at 2.02 Å", "replaces_atom": 133, "moved_off_that_site_A": 1.1, "counts_as_the_interface": false, "energy_eV": {"r2SCAN": 1.35}}, {"relaxed_in": "r2SCAN", "place": "the interior of NiSi₂", "sort": "as an interstitial", "height_over_the_boundary_A": 11.0, "neighbours": "8 Si at 2.32 to 2.39 Å and 6 Ni at 2.67 to 2.77 Å", "counts_as_the_interface": false, "energy_eV": {"r2SCAN": 2.41}}], "change_in_an_electrons_potential_energy": {"about": "In r²SCAN, with the dopant on that lowest site: the median over the other atoms in slices of 4 Å, against the deep atoms of Si.", "height_over_the_boundary_A": [-30, -26, -22, -18, -14, -10, -6, -2, 2, 6, 10, 14, 16], "eV": [0.0, 0.0, 0.0, 0.0, 0.0, 0.0, 0.0, 0.01, -0.14, -0.17, -0.18, -0.17, -0.17]}, "structures": {"about": "Cartesian positions in Å, both relaxed in r²SCAN. The doped one has the lowest site at the interface, and began with the dopant in a hole of the clean one. Atoms count from 1.", "cell": [[7.6993, 0.0, 0.0], [0.0, 7.6993, 0.0], [0.0, 0.0, 61.0305]], "boundary_z": 38.14, "held_atoms": [1, 2, 9, 10, 17, 18, 25, 26, 33, 34, 35, 36, 37, 38, 39, 40, 138, 139, 140, 150, 151, 152, 162, 163, 164, 174, 175, 176], "clean": ["Si 1.605 5.766 7.875", "Si 1.954 7.692 9.158", "Si 3.874 3.843 10.519", "Si 3.837 5.768 11.878", "Si 5.762 1.918 13.238", "Si 5.764 3.843 14.598", "Si 7.689 7.693 15.960", "Si 7.689 1.918 17.321", "Si 1.605 1.918 7.873", "Si 1.954 3.842 9.160", "Si 3.874 7.692 10.517", "Si 3.837 1.917 11.878", "Si 5.762 5.768 13.238", "Si 5.764 7.693 14.599", "Si 7.689 3.843 15.959", "Si 7.689 5.768 17.320", "Si 5.455 5.767 7.873", "Si 5.803 7.692 9.158", "Si 0.024 3.843 10.519", "Si 7.687 5.768 11.878", "Si 1.912 1.918 13.238", "Si 1.915 3.843 14.598", "Si 3.840 7.693 15.960", "Si 3.839 1.918 17.321", "Si 5.455 1.919 7.874", "Si 5.803 3.843 9.160", "Si 0.025 7.692 10.517", "Si 7.687 1.918 11.877", "Si 1.912 5.768 13.238", "Si 1.915 7.693 14.599", "Si 3.840 3.843 15.959", "Si 3.839 5.768 17.320", "H 0.132 5.765 7.675", "H 2.170 5.764 6.501", "H 2.172 1.920 6.500", "H 0.132 1.916 7.671", "H 3.982 5.768 7.669", "H 6.023 5.765 6.500", "H 3.982 1.919 7.673", "H 6.021 1.920 6.501", "Si 1.915 5.768 18.681", "Si 1.914 7.693 20.042", "Si 3.839 3.845 21.403", "Si 3.839 5.769 22.766", "Si 5.764 1.919 24.123", "Si 5.764 3.841 25.486", "Si 7.689 -0.001 26.847", "Si 7.689 1.920 28.216", "Si 1.914 5.770 29.558", "Si 1.915 7.683 30.930", "Si 3.839 3.857 32.290", "Si 1.915 1.919 18.682", "Si 1.914 3.844 20.042", "Si 3.839 7.692 21.403", "Si 3.839 1.919 22.762", "Si 5.764 5.769 24.128", "Si 5.764 7.696 25.486", "Si 7.689 3.841 26.847", "Si 7.689 5.769 28.200", "Si 1.914 1.920 29.580", "Si 1.915 3.857 30.930", "Si 3.839 7.684 32.290", "Si 5.764 5.768 18.681", "Si 5.764 7.692 20.042", "Si 7.689 3.845 21.403", "Si 7.689 5.769 22.766", "Si 1.914 1.919 24.123", "Si 1.914 3.841 25.486", "Si 3.839 -0.001 26.847", "Si 3.839 1.920 28.216", "Si 5.764 5.770 29.558", "Si 5.764 7.683 30.930", "Si 7.689 3.857 32.290", "Si 5.764 1.919 18.682", "Si 5.764 3.844 20.042", "Si 7.689 7.692 21.403", "Si 7.689 1.919 22.762", "Si 1.914 5.769 24.128", "Si 1.914 7.696 25.486", "Si 3.839 3.841 26.847", "Si 3.839 5.769 28.200", "Si 5.764 1.920 29.580", "Si 5.764 3.857 30.930", "Si 7.689 7.684 32.290", "Si 3.840 5.770 33.678", "Si 5.764 1.921 34.971", "Si 5.764 3.827 36.367", "Si 7.689 0.737 37.565", "Si 3.839 1.921 33.624", "Si 5.764 5.771 35.049", "Si 5.764 0.015 36.367", "Si 7.689 3.105 37.565", "Si 7.689 5.770 33.678", "Si 1.915 1.921 34.971", "Si 1.915 3.827 36.367", "Si 3.840 0.737 37.565", "Si 7.689 1.921 33.624", "Si 1.915 5.771 35.049", "Si 1.915 0.015 36.367", "Si 3.840 3.104 37.565", "Ni 1.915 0.035 38.733", "Si 3.840 7.684 39.985", "Si 1.915 1.921 40.026", "Ni 7.689 5.771 41.336", "Si 1.915 5.771 42.599", "Si 7.689 7.688 42.652", "Ni 5.764 3.857 43.964", "Ni 1.915 3.807 38.733", "Si 3.840 3.857 39.985", "Si 1.915 5.770 39.889", "Ni 7.689 1.921 41.373", "Si 1.915 1.921 42.646", "Si 7.689 3.854 42.652", "Ni 5.764 7.684 43.964", "Ni 5.764 0.035 38.733", "Si 7.689 7.684 39.985", "Si 5.764 1.921 40.026", "Ni 3.840 5.771 41.336", "Si 5.764 5.771 42.599", "Si 3.840 7.688 42.652", "Ni 1.915 3.857 43.964", "Ni 5.764 3.807 38.733", "Si 7.689 3.857 39.985", "Si 5.765 5.770 39.889", "Ni 3.840 1.921 41.373", "Si 5.764 1.921 42.646", "Si 3.840 3.854 42.652", "Ni 1.915 7.684 43.964", "Si 7.689 3.852 45.272", "Si 5.765 5.771 45.273", "Ni 3.840 1.921 46.573", "Si 5.765 1.921 47.893", "Si 3.840 3.845 47.899", "Ni 1.915 -0.001 49.179", "Si 3.840 7.697 50.515", "Si 1.915 1.921 50.517", "Ni 7.690 5.771 51.781", "Si 1.915 5.771 53.204", "Si 7.689 7.696 53.204", "Ni 5.765 3.846 54.531", "Si 7.689 7.689 45.272", "Si 5.764 1.921 45.265", "Ni 3.840 5.771 46.588", "Si 5.765 5.771 47.899", "Si 3.840 7.696 47.899", "Ni 1.915 3.843 49.179", "Si 3.840 3.844 50.515", "Si 1.915 5.771 50.514", "Ni 7.690 1.921 51.784", "Si 1.915 1.921 53.204", "Si 7.689 3.846 53.204", "Ni 5.765 7.695 54.531", "Si 3.840 3.852 45.272", "Si 1.915 5.771 45.273", "Ni 7.689 1.921 46.573", "Si 1.915 1.921 47.893", "Si 7.689 3.845 47.899", "Ni 5.765 -0.001 49.179", "Si 7.689 7.697 50.515", "Si 5.765 1.921 50.517", "Ni 3.840 5.771 51.781", "Si 5.765 5.771 53.204", "Si 3.840 7.696 53.204", "Ni 1.915 3.846 54.531", "Si 3.840 7.689 45.272", "Si 1.915 1.921 45.265", "Ni 7.689 5.771 46.588", "Si 1.915 5.771 47.899", "Si 7.689 7.696 47.899", "Ni 5.765 3.843 49.179", "Si 7.689 3.844 50.515", "Si 5.765 5.771 50.514", "Ni 3.840 1.921 51.784", "Si 5.765 1.921 53.204", "Si 3.840 3.846 53.204", "Ni 1.915 7.695 54.531"], "doped": ["Si 1.605 5.766 7.875", "Si 1.954 7.692 9.158", "Si 3.874 3.844 10.518", "Si 3.837 5.770 11.876", "Si 5.762 1.921 13.235", "Si 5.764 3.847 14.595", "Si 7.689 7.698 15.955", "Si 7.689 1.924 17.316", "Si 1.605 1.918 7.873", "Si 1.954 3.842 9.160", "Si 3.874 7.694 10.517", "Si 3.837 1.920 11.876", "Si 5.762 5.771 13.235", "Si 5.764 7.696 14.595", "Si 7.689 3.848 15.955", "Si 7.689 5.774 17.315", "Si 5.455 5.767 7.873", "Si 5.803 7.692 9.158", "Si 0.024 3.845 10.518", "Si 7.687 5.770 11.876", "Si 1.912 1.921 13.235", "Si 1.915 3.847 14.595", "Si 3.840 7.698 15.955", "Si 3.839 1.924 17.316", "Si 5.455 1.919 7.874", "Si 5.803 3.843 9.160", "Si 0.025 7.694 10.516", "Si 7.687 1.920 11.876", "Si 1.912 5.771 13.236", "Si 1.915 7.697 14.595", "Si 3.840 3.848 15.955", "Si 3.839 5.774 17.315", "H 0.132 5.765 7.675", "H 2.170 5.764 6.501", "H 2.172 1.920 6.500", "H 0.132 1.916 7.671", "H 3.982 5.768 7.669", "H 6.023 5.765 6.500", "H 3.982 1.919 7.673", "H 6.021 1.920 6.501", "Si 1.915 5.776 18.675", "Si 1.915 7.700 20.036", "Si 3.839 3.854 21.396", "Si 3.839 5.778 22.759", "Si 5.764 1.931 24.113", "Si 5.764 3.853 25.478", "Si 7.688 0.014 26.839", "Si 7.688 1.934 28.212", "Si 1.916 5.789 29.545", "Si 1.914 7.697 30.925", "Si 3.838 3.894 32.292", "Si 1.915 1.926 18.676", "Si 1.915 3.852 20.035", "Si 3.839 7.702 21.397", "Si 3.839 1.929 22.755", "Si 5.765 5.779 24.119", "Si 5.766 7.709 25.475", "Si 7.688 3.854 26.841", "Si 7.688 5.785 28.191", "Si 1.920 1.931 29.569", "Si 1.925 3.873 30.909", "Si 3.838 7.697 32.290", "Si 5.764 5.776 18.675", "Si 5.764 7.700 20.036", "Si 7.689 3.854 21.394", "Si 7.688 5.777 22.757", "Si 1.913 1.931 24.113", "Si 1.913 3.853 25.478", "Si 3.838 0.010 26.829", "Si 3.838 1.927 28.200", "Si 5.760 5.789 29.545", "Si 5.761 7.697 30.925", "Si 7.687 3.864 32.240", "Si 5.764 1.926 18.676", "Si 5.763 3.852 20.035", "Si 7.689 7.701 21.396", "Si 7.688 1.929 22.753", "Si 1.913 5.779 24.119", "Si 1.911 7.708 25.475", "Si 3.838 3.853 26.838", "Si 3.838 5.786 28.185", "Si 5.756 1.931 29.569", "Si 5.750 3.873 30.909", "Si 7.687 7.688 32.286", "Si 3.837 5.801 33.704", "Si 5.768 1.982 34.946", "Si 5.701 3.844 36.392", "Si 7.687 0.778 37.594", "Si 3.837 1.947 33.607", "Si 5.796 5.779 35.049", "Si 5.852 0.072 36.296", "Si 7.686 3.135 37.538", "Si 7.687 5.748 33.644", "Si 1.907 1.982 34.946", "Si 1.973 3.844 36.392", "Si 3.837 0.013 37.490", "Si 7.687 1.950 33.591", "Si 1.879 5.779 35.049", "Si 1.822 0.072 36.296", "Si 3.837 2.830 37.583", "Ni 1.858 0.043 38.766", "Si 3.837 7.705 39.976", "Si 1.906 1.912 40.053", "Ni 7.687 5.747 41.358", "Si 1.918 5.765 42.604", "Si 7.687 7.673 42.675", "Ni 5.752 3.857 43.976", "Ni 1.911 3.771 38.740", "Si 3.837 3.859 39.961", "Si 1.901 5.754 39.912", "Ni 7.687 1.917 41.416", "Si 1.918 1.917 42.672", "Si 7.687 3.846 42.682", "Ni 5.759 7.674 43.977", "Ni 5.815 0.043 38.766", "Si 7.687 7.683 40.030", "Si 5.768 1.912 40.053", "Ni 3.837 5.782 41.325", "Si 5.757 5.765 42.604", "Si 3.837 7.686 42.659", "Ni 1.923 3.857 43.976", "Ni 5.762 3.771 38.740", "Si 7.687 3.832 39.991", "Si 5.773 5.754 39.912", "Ni 3.837 1.920 41.385", "Si 5.756 1.917 42.672", "Si 3.837 3.860 42.647", "Ni 1.916 7.674 43.977", "Si 7.687 3.853 45.275", "Si 5.759 5.766 45.283", "Ni 3.838 1.917 46.582", "Si 5.764 1.918 47.896", "Si 3.839 3.841 47.907", "Ni 1.912 -0.002 49.184", "Si 3.839 7.696 50.517", "Si 1.914 1.920 50.520", "Ni 7.689 5.769 51.782", "Si 1.915 5.771 53.204", "Si 7.689 7.696 53.204", "Ni 5.765 3.846 54.531", "Si 7.687 7.682 45.280", "Si 5.759 1.917 45.271", "Ni 3.838 5.769 46.604", "Si 5.764 5.768 47.908", "Si 3.839 7.695 47.908", "Ni 1.913 3.840 49.184", "Si 3.839 3.843 50.517", "Si 1.914 5.770 50.516", "Ni 7.689 1.920 51.786", "Si 1.915 1.921 53.204", "Si 7.689 3.846 53.204", "Ni 5.765 7.695 54.531", "Si 3.838 3.853 45.285", "Si 1.917 5.766 45.283", "Ni 7.688 1.921 46.572", "Si 1.912 1.918 47.896", "Si 7.688 3.842 47.904", "Ni 5.766 -0.002 49.184", "Si 7.689 7.696 50.519", "Si 5.765 1.920 50.520", "Ni 3.840 5.770 51.780", "Si 5.765 5.771 53.204", "Si 3.840 7.696 53.204", "Ni 1.915 3.846 54.531", "Si 3.838 7.682 45.285", "Si 1.917 1.917 45.271", "Ni 7.688 5.766 46.595", "Si 1.912 5.768 47.908", "Si 7.688 7.696 47.902", "Ni 5.765 3.840 49.184", "Si 7.689 3.842 50.518", "Si 5.765 5.770 50.516", "Ni 3.840 1.920 51.784", "Si 5.765 1.921 53.204", "Si 3.840 3.846 53.204", "Ni 1.915 7.695 54.531", "F 3.837 6.010 37.403"]}, "notes_on_the_results": {"warnings": ["On some of the other sites r²SCAN's Fermi level reaches a band edge, which limits their shifts.", "Inside NiSi₂, r²SCAN puts F 0.99 eV lower in place of Si, so the main value from there isn't counted from its lowest site."]}, "run_times": ["r²SCAN relaxation in our DFT code, 44 runs (176 to 353 atoms): 146 to 1,011 s each on 16 vCPUs (AMD EPYC).", "search of the dopant's sites with the learned potential PET-MAD (176 atoms): 1,040 s on 16 vCPUs (AMD EPYC).", "r²SCAN single point in our DFT code, 24 runs (2 to 352 atoms): 3 to 896 s each on 16 vCPUs (AMD EPYC, Intel Xeon).", "run in our DFT code that needed a larger machine (177 atoms): 328 s on 16 vCPUs (AMD EPYC).", "r²SCAN relaxation in our DFT code (177 atoms): 165 s on 32 vCPUs (AMD EPYC).", "HSE06 single point in our DFT code, 4 runs (176 to 177 atoms): 401 to 759 s each on 60 vCPUs (AMD EPYC, Intel Xeon).", "HSE06 single point in our DFT code, 4 runs (176 to 177 atoms): 361 to 402 s each on 32 vCPUs (AMD EPYC).", "r²SCAN single point in our DFT code, 3 runs (353 atoms): 384 to 485 s each on 32 vCPUs (AMD EPYC).", "r²SCAN band edges of a bulk crystal in our DFT code, 2 runs (2 atoms): 5 s each on 16 vCPUs (AMD EPYC).", "HSE06 band edges of a bulk crystal in our DFT code (2 atoms): 7 s on 16 vCPUs (AMD EPYC)."]}